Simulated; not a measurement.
{"formula": "MnS", "space_group": "Fm-3m", "property": "the elastic constants, and the bulk, shear and Young's moduli", "method": {"name": "small strains, starting from the crystal as relaxed in SCAN", "program": "VASP 6.6.1", "run_in": "SCAN", "as_run": ["VASP strained the relaxed crystal, in SCAN."], "in_general": "The cell is strained slightly along each independent direction, its atoms are relaxed, and the elastic constants are read from the stresses, in the ground state's own method and magnetic order. The moduli are Hill's means for a dense polycrystal at 0 K. They say how a perfect crystal gives at first, and nothing of when it yields or breaks. Our DFT code, VASP or ABINIT gives the forces and stresses, and our own scripts fit the constants to them. Outside our DFT code they also relax the atoms, and they correct VASP's stress for its cutoff."}, "notes": ["VASP strained the relaxed crystal, in SCAN."], "caution": "Some of these results are doubtful; see the notes after them.", "structure": {"cell": {"a": 5.152}, "sites": [["Mn", "4a", 0, 0, 0], ["S", "4b", 0.5, 0.5, 0.5]], "relaxed_in": "SCAN", "starting_structure": "a measured one from the Crystallography Open Database"}, "values": {"bulk_modulus_in_GPa": null, "shear_modulus_in_GPa": null, "Young's_modulus_in_GPa": null}, "notes_on_the_results": {"notes": ["Stiffness: no reliable result. A strained cell lies 0.5 meV per atom lower than it would if its stress were linear in the strain, so the stresses give no reliable elastic constants. That can happen where a strain lets an open shell's orbitals or spins settle into another state, or where the crystal is near an instability.", "A linear fit to the stresses all the same gives, in GPa, C₁₁ = 163, C₁₂ = 55.7, C₄₄ = 47.2 (atoms relaxed under strains of about 1%, averaged over magnetic domains). Hill's mean of those gives a bulk modulus of 91.3 GPa and a shear modulus of 49.6 GPa. These numbers may be far off, and don't count as results."]}, "run_times": {"this_calculation": ["The learned potential PET-OMat, finite-difference Hessian to precondition DFT's relaxation, 5 runs (4 atoms): 1 s each on 4 vCPUs (Intel Xeon), summing to 5 s.", "VASP, SCAN relaxation in a fixed cell for the elastic constants, 5 runs (4 atoms, 256 k-points, spin-polarised, 1 step): 1.9 to 3.4 min each on 16 vCPUs (AMD EPYC), summing to 15 min.", "Together these used 4.0 vCPU-hours."]}}